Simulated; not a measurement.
{"formula": "CsNaMgTe2", "space_group": "C2/m", "property": "effective masses", "method": {"name": "r²SCAN+rVV10 without spin–orbit coupling or phonons, as the bare bands' conductivity masses, averaged over each edge's carriers at 300 K", "program": "The DFT code and BoltzTraP2 26.3.1", "known_error": "In our tests against HSE06 with spin–orbit coupling, r²SCAN's mean masses were 8% off for the electrons of 12 semiconductors and 13% off for the holes of nine, which were mostly too light."}, "notes": ["A carrier's mass is the harmonic mean over directions.", "The distance to the next band is the least at one k-point, among the states within 0.1 eV of the edge.", "Spin–orbit coupling on its heavy atoms can change the masses markedly.", "Coordinates of k are in the reciprocal axes of the conventional cell.", "The remaining notes are on the crystal's structure and ground state.", "The gap in r²SCAN+rVV10 is typically 20 to 30% too narrow, by our tests.", "With spin–orbit coupling a gap in r²SCAN+rVV10 is usually too narrow, so it needn't be nearer the real one than the gap without."], "caution": "Some of these results are doubtful; see the notes after them.", "values": {"electron_mass_mₑ": 0.27, "electron_masses_by_direction_mₑ": {"along b": 0.22, "at 12° from a": 0.31, "at 12° from the normal to the ab plane": 0.32}, "electron_density_of_states_mass_mₑ": 0.27, "effective_density_of_conduction_states_at_300_K_per_cm3": 3.5e+18, "conduction_bottom_at": "Γ", "distance_to_the_next_conduction_band_eV": 0.87, "hole_mass_mₑ": 1.6, "hole_masses_by_direction_mₑ": {"along b": 0.6, "at 10° from [10−1]": 7.1, "at 10° from [101]": 11}, "hole_density_of_states_mass_mₑ": 3.4, "effective_density_of_valence_states_at_300_K_per_cm3": 1.6e+20, "valence_top_at": "near k = (0.84, 0, −0.21)", "distance_to_the_next_valence_band_eV": 0.1}, "structure": {"cell": {"a": 15.895, "b": 4.766, "c": 11.834, "beta": 122.81}, "sites": [["Cs", "4i", 0.1708, 0, 0.1296], ["Na", "4i", 0.3483, 0, 0.5782], ["Mg", "4i", 0.0339, 0, 0.6761], ["Te", "4i", 0.157, 0, 0.5766], ["Te", "4i", 0.4437, 0, 0.1748]], "relaxed_in": "r²SCAN+rVV10", "starting_structure": "a calculated one from the Alexandria database"}, "ground_state": {"method": "r²SCAN+rVV10", "program": "dft", "energy_above_hull_meV_per_atom": 30, "magnetic_order": "none"}, "notes_on_the_results": {"notes": ["HSE06 puts the valence top at Γ, so the holes' masses may differ from these.", "With spin–orbit coupling the valence top is at Γ, so the holes' masses may differ from these."]}, "run_times": {"this_property": ["r²SCAN+rVV10 single point with band energies, 6 runs (10 atoms, 30 k-points): from 11 s (bands at 43 k-points) to 61 s (bands at 320 k-points) on 16 vCPUs (Intel Xeon), summing to 2.5 min.", "r²SCAN+rVV10 single point with band energies (10 atoms, 30 k-points, bands at 1 k-point): 11 s on 4 vCPUs (Intel Xeon).", "BoltzTraP2, band interpolation and Boltzmann transport (10 atoms, 6 bands, 683 irreducible k-points): 19 s on 4 vCPUs (AMD EPYC).", "Together these used 42 vCPU-minutes."]}}